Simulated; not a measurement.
{"formula": "ScAl3N4", "space_group": "Cm", "property": "infrared spectrum", "method": {"name": "r²SCAN, from the harmonic vibrations at Γ and the Born charges", "program": "dft", "known_error": "In our tests of r²SCAN on 200 measured infrared and Raman lines of 41 crystals, half of the frequencies were within 1.6% and nine in ten within 7%, soft ones worst, but no intensity was compared with a measurement."}, "notes": ["By symmetry, the optical modes are 14A′ + 7A″, seen in both Raman and infrared spectra.", "The lines are at their harmonic, transverse frequencies. Stability away from Γ wasn't calculated. Intensities are areas, averaged over directions and for a mole of the formula as it's written. A relative one has the largest as 100. Brackets give the direction of the field that is absorbed. Only the main shares of the kinetic energy are given. A line with no motion named may still stretch bonds.", "The remaining notes are on the crystal's structure and ground state.", "The gap in r²SCAN is typically 20 to 30% too narrow, by our tests."], "structure": {"cell": {"a": 11.564, "b": 3.205, "c": 5.596, "beta": 118.94}, "sites": [["Sc", "2a", 0, 0, 0], ["Al", "2a", 0.2402, 0, 0.8994], ["Al", "2a", 0.4946, 0, 0.4882], ["Al", "2a", 0.7479, 0, 0.4151], ["N", "2a", 0.052, 0, 0.6956], ["N", "2a", 0.3007, 0, 0.2941], ["N", "2a", 0.5628, 0, 0.2479], ["N", "2a", 0.7946, 0, 0.7943]], "relaxed_in": "r²SCAN", "starting_structure": "an ordered model of a disordered alloy, made by putting other elements into a structure from the Materials Project or the Crystallography Open Database and relaxing it with the learned potential PET-OMat"}, "values": {"infrared_active_lines": 21, "strongest_line_cm-1": 574, "its_intensity_km_per_mol": 2390, "total_intensity_km_per_mol": 9229, "highest_polar_longitudinal_frequency_cm-1": 869, "lines": [{"frequency_cm-1": 202, "symmetry": "A″ (∥ b)", "relative_intensity": 0, "raman_active": true, "kinetic_energy": "Sc 47%, Al 27%, N 26%"}, {"frequency_cm-1": 208, "symmetry": "A′ (⊥ b)", "relative_intensity": 0, "raman_active": true, "kinetic_energy": "Sc 40%, Al 39%, N 21%"}, {"frequency_cm-1": 219, "symmetry": "A′ (⊥ b)", "relative_intensity": 0, "raman_active": true, "kinetic_energy": "Al 44%, Sc 32%, N 25%"}, {"frequency_cm-1": 270, "symmetry": "A′ (⊥ b)", "relative_intensity": 0, "raman_active": true, "kinetic_energy": "Al 71%, N 29%"}, {"frequency_cm-1": 272, "symmetry": "A″ (∥ b)", "relative_intensity": 0, "raman_active": true, "kinetic_energy": "Al 70%, N 25%"}, {"frequency_cm-1": 300, "symmetry": "A″ (∥ b)", "relative_intensity": 0, "raman_active": true, "kinetic_energy": "Al 76%, N 21%"}, {"frequency_cm-1": 482, "symmetry": "A′ (⊥ b)", "relative_intensity": 24, "raman_active": true, "kinetic_energy": "Al 62%, Sc 21%, N 17%"}, {"frequency_cm-1": 498, "symmetry": "A′ (⊥ b)", "relative_intensity": 3, "raman_active": true, "kinetic_energy": "Al 77%, N 18%"}, {"frequency_cm-1": 528, "symmetry": "A′ (⊥ b)", "relative_intensity": 2, "raman_active": true, "kinetic_energy": "Al 52%, Sc 29%, N 19%"}, {"frequency_cm-1": 574, "symmetry": "A′ (⊥ b)", "relative_intensity": 100, "raman_active": true, "kinetic_energy": "N 50%, Al 49%", "motion": "stretches Al–N"}, {"frequency_cm-1": 575, "symmetry": "A″ (∥ b)", "relative_intensity": 16, "raman_active": true, "kinetic_energy": "N 78%, Al 22%", "motion": "stretches Al–N"}, {"frequency_cm-1": 582, "symmetry": "A′ (⊥ b)", "relative_intensity": 27, "raman_active": true, "kinetic_energy": "N 67%, Al 32%", "motion": "stretches Al–N"}, {"frequency_cm-1": 602, "symmetry": "A″ (∥ b)", "relative_intensity": 15, "raman_active": true, "kinetic_energy": "N 70%, Al 28%", "motion": "stretches Al–N"}, {"frequency_cm-1": 603, "symmetry": "A′ (⊥ b)", "relative_intensity": 15, "raman_active": true, "kinetic_energy": "N 65%, Al 24%"}, {"frequency_cm-1": 633, "symmetry": "A′ (⊥ b)", "relative_intensity": 31, "raman_active": true, "kinetic_energy": "N 68%, Al 27%", "motion": "stretches Al–N"}, {"frequency_cm-1": 635, "symmetry": "A″ (∥ b)", "relative_intensity": 49, "raman_active": true, "kinetic_energy": "N 79%, Sc 17%"}, {"frequency_cm-1": 641, "symmetry": "A″ (∥ b)", "relative_intensity": 44, "raman_active": true, "kinetic_energy": "N 71%, Al 28%", "motion": "stretches Al–N"}, {"frequency_cm-1": 643, "symmetry": "A′ (⊥ b)", "relative_intensity": 41, "raman_active": true, "kinetic_energy": "N 78%, Al 18%", "motion": "stretches Al–N"}, {"frequency_cm-1": 682, "symmetry": "A′ (⊥ b)", "relative_intensity": 4, "raman_active": true, "kinetic_energy": "N 93%", "motion": "stretches Al–N"}, {"frequency_cm-1": 705, "symmetry": "A′ (⊥ b)", "relative_intensity": 8, "raman_active": true, "kinetic_energy": "N 94%", "motion": "stretches Al–N"}, {"frequency_cm-1": 751, "symmetry": "A′ (⊥ b)", "relative_intensity": 6, "raman_active": true, "kinetic_energy": "N 95%"}]}, "ground_state": {"method": "r²SCAN", "program": "dft", "energy_above_hull_meV_per_atom": 157, "magnetic_order": "none"}, "notes_on_the_results": {"notes": ["The Born charges, as means over directions and each element's atoms, are 2.96 for Sc, 2.67 for Al and −2.74 for N."]}, "run_times": {"this_property": ["r²SCAN DFPT Γ-point phonons, permittivity and Born charges with their ground state (8 atoms, 96 k-points, further k-points of its own for the field's response): 12 s on 16 vCPUs (AMD EPYC)."]}}